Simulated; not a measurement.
{"formula": "Bi2O2BrCl", "space_group": "P4mm", "property": "one free layer's structure and bands, and the energy to peel it off the crystal", "method": {"name": "r²SCAN+rVV10, with HSE06 for the gap that is marked so", "program": "dft", "known_error": "In our tests its exfoliation energies lay within the wide scatter of measurements for three crystals and 35% under the one measurement for a fourth, the gaps of 11 monolayers were on average a fifth narrower than tunnelling spectra give on a substrate (which itself narrows them), and the ionisation energies of three dichalcogenides were within 0.15 eV of the usual values on a substrate, so that with the narrow gaps their affinities came out 0.4 to 0.6 eV too large, while wide-gap BN's ionisation energy was 1.5 eV too small. Those tests were all without HSE06."}, "notes": ["Here k is in the reciprocal vectors of the layer's cell.", "The layer is polar, so its ionisation energies and affinities are for its lower face and then its upper one, by the heights in its structure.", "The layer's other figures leave out spin–orbit coupling.", "The shortest contact between the crystal's layers is Br–Cl.", "The layer was relaxed with about 14 Å of vacuum between its images, keeping its symmetry, and wasn't tested for distortions or unstable vibrations. Its cell is converged to about 0.3% by its stress, with any steps made between relaxations in fixed cells.", "The space group and the ground state are the bulk crystal's, as are the sizes of the errors in the later notes, though their warnings about the method hold for the layer too.", "The remaining notes are on the crystal's structure and ground state.", "Without spin–orbit coupling, a wide gap in r²SCAN+rVV10 of an oxide of Bi is typically within about 10% of the measured edge of absorption.", "With spin–orbit coupling a gap in r²SCAN+rVV10 is usually too narrow, so it needn't be nearer the real one than the gap without."], "caution": "Some of these results are doubtful; see the notes after them.", "structure": {"free_layer": {"layer_group_in_its_standard_setting": "p4mm", "cell": {"a": 3.874, "b": 3.874, "gamma": 90.0}, "columns": ["element", "x", "y", "height_Å"], "atoms": [["Bi", 0.0, 0.0, -1.373], ["Bi", 0.5, 0.5, 1.145], ["O", 0.0, 0.5, -0.114], ["O", 0.5, 0.0, -0.114], ["Br", 0.0, 0.0, 2.749], ["Cl", 0.5, 0.5, -2.749]], "relaxed_in": "r²SCAN+rVV10"}, "bulk_crystal": {"cell": {"a": 3.902, "c": 7.766}, "sites": [["Bi", "1a", 0, 0, 0], ["Bi", "1b", 0.5, 0.5, 0.3218], ["O", "2c", 0.5, 0, 0.1616], ["Br", "1a", 0, 0, 0.5224], ["Cl", "1b", 0.5, 0.5, 0.8298]], "relaxed_in": "r²SCAN+rVV10", "starting_structure": "a calculated one from the Materials Project"}}, "values": {"exfoliation_energy_meV_per_Å2": 22.1, "exfoliation_energy_meV_per_atom": 56, "layer_band_gap_eV": 2.97, "layer_gap_is_direct": false, "layer_least_direct_gap_eV": 3.58, "layer_valence_top_at": "a point near k = (0.21, 0.17)", "layer_conduction_bottom_at": "Γ", "layer_band_gap_hse06_eV": 3.52, "layer_band_gap_with_spin_orbit_eV": 2.52, "layer_ionisation_energy_eV": [7.59, 7.57], "layer_electron_affinity_eV": [4.62, 4.6], "layer_step_in_vacuum_level_eV": 0.02, "layer_magnetic_order": "none", "layer_thickness_between_outermost_nuclei_Å": 5.5, "layer_strain_when_freed_percent": -0.7, "layer_spacing_in_the_crystal_Å": 7.77, "shortest_contact_between_layers_Å": 3.65}, "ground_state": {"method": "r²SCAN+rVV10", "program": "dft", "energy_above_hull_meV_per_atom": 2, "magnetic_order": "none"}, "notes_on_the_results": {"notes": ["Where the edges lie is less sure than the gap, since other valleys may come close.", "In HSE06, by the DFT code, at the same positions and without spin–orbit coupling or a dipole correction, the layer's gap is 3.52 eV, indirect by 0.68 eV. The crystal's gap in HSE06 is 3.28 eV.", "In the DFT code's r²SCAN+rVV10, with no dipole correction, the layer's gap is 2.52 eV with spin–orbit coupling and 2.97 eV without."]}, "run_times": {"this_property": ["r²SCAN+rVV10 single point, 5 runs (6 atoms): from 6 s (25 k-points, cell with vacuum) to 10 s (144 k-points) on 4 vCPUs (Intel Xeon), summing to 45 s.", "r²SCAN+rVV10 relaxation in a fixed cell, 3 runs (6 atoms, 36 k-points, cell with vacuum): from 15 s (5 steps) to 17 s (6 steps) on 4 vCPUs (Intel Xeon), summing to 47 s.", "r²SCAN+rVV10 single point with band energies, 12 runs (6 atoms, 36 k-points): from 9 s (bands at 10 k-points) to 19 s (bands at 30 k-points, cell with vacuum) on 4 vCPUs (Intel Xeon), summing to 2.9 min.", "HSE06 single point with band energies, 2 runs (6 atoms): 7 s (64 k-points, bands at 1 k-point) and 11 s (36 k-points, bands at 4 k-points) on 16 vCPUs (AMD EPYC).", "r²SCAN+rVV10+SOC single point with band energies, 2 runs (6 atoms, 25 k-points, cell with vacuum): 7 s (bands at 14 k-points) and 8 s (with a search for the band edges over many further k-points) on 16 vCPUs (AMD EPYC).", "Together these used 26 vCPU-minutes."]}}